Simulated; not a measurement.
{"formula": "Cu2GeTe3", "space_group": "Imm2", "property": "electron–phonon coupling and superconductivity", "method": {"name": "Harmonic phonons and their coupling to the electrons by linear response in PBEsol, with spin–orbit coupling, and then the isotropic Eliashberg equations, with an assumed μ* of 0.13, the conventional value (arXiv:cond-mat/9604124), which we take at the phonons' root mean square energy", "program": "dft", "known_error": "In our tests on 11 heavy superconductors it gave 0.4 to 3.4 times the measured transition temperatures, and typically 0.8 times."}, "notes": ["The mesh of phonons stands for a supercell 13 Å wide. The electrons' smearing of 0.4 eV, with which the phonons were calculated, can hide a weak charge-density wave. For the sums over the Fermi surface, the phonons and their coupling were interpolated onto a much denser mesh.", "A transition temperature of zero means that none was found down to 0.1 K.", "It's in PBEsol since the DFT code's linear response in r²SCAN doesn't take spin–orbit coupling.", "The remaining notes are on the crystal's structure and ground state.", "r²SCAN+rVV10 puts Cu's and Ag's filled d levels too high, so such a compound's gap is typically 0.6 to 1.1 eV too narrow, and can close."], "caution": "Some of these results are doubtful; see the notes after them.", "values": {"electron_phonon_coupling_lambda": 0.15, "lambda_by_the_element_that_moves": {"Cu": 0.04, "Ge": 0.03, "Te": 0.08}, "three_lowest_branches_share_of_lambda_percent": 38, "most_strongly_coupled_share_of_the_zone_that_gives_half_of_lambda_percent": 13, "superconducting_temperature_K": 0.0, "superconducting_temperature_at_other_mu_star_K": {"0.10": 0, "0.16": 0}, "superconducting_temperature_anisotropic_K": 0.0, "sommerfeld_coefficient_with_phonon_enhancement_mJ_per_K2_per_mol_of_formula_units": 2.4, "states_of_both_spins_at_fermi_level_per_eV_per_atom": 0.15, "plasma_energy_eV": 1.5, "root_mean_square_fermi_speed_1e6_m_per_s": 0.39, "coupling_weighted_logarithmic_mean_phonon_energy_meV": 8.3, "coupling_weighted_root_mean_square_phonon_energy_meV": 14, "lambda_times_mean_square_phonon_energy_meV2": 29, "phonon_energy_below_which_half_of_lambda_lies_meV": 7.1, "highest_phonon_energy_meV": 28}, "structure": {"cell": {"a": 4.272, "b": 12.591, "c": 5.883}, "sites": [["Cu", "4d", 0, 0.3326, 0], ["Ge", "2a", 0, 0, 0.0245], ["Te", "2b", 0, 0.5, 0.2434], ["Te", "4d", 0, 0.1729, 0.2673]], "relaxed_in": "r²SCAN+rVV10", "starting_structure": "a calculated one from the Materials Project"}, "ground_state": {"method": "r²SCAN+rVV10", "program": "dft", "energy_above_hull_meV_per_atom": 15, "magnetic_order": "none"}, "notes_on_the_results": {"notes": ["The values aren't for the structure given, but for the one to which it relaxes again in PBEsol without dispersion forces or spin–orbit coupling, where its volume is 0.7% smaller.", "With an eighth of the points on the mesh for the Fermi surface, λ comes out 2% lower. The full mesh's density of states is within 3% of the converged one. The phonons' own mesh wasn't refined. The phonons were calculated directly at none of the wavevectors that would double the primitive cell, so an instability there could be missed."]}, "run_times": {"this_property": ["PBEsol single point, 2 runs (6 atoms): 6 s (64 k-points) and 12 s (560 k-points) on 4 vCPUs (AMD EPYC).", "PBEsol relaxation (6 atoms, 243 k-points, 6 steps): 21 s on 4 vCPUs (AMD EPYC).", "PBEsol+SOC DFPT electron–phonon coupling with its ground state, Boltzmann resistivity and Eliashberg equations (6 atoms, 243 k-points, 9-point q-mesh, 4,608-point fine k- and q-mesh): 2.6 h on 60 vCPUs (Intel Xeon).", "Together these used 154 vCPU-hours."]}}